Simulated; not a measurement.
{"material": "amorphous SiO₂/largely crystalline HfO₂ with an oxide layer of 50% Ho and 50% Lu", "family": "dipole layers between amorphous silica and largely crystalline hafnia", "design": {"dopant": "Lu", "codopant": "Ho", "share": 50}, "added_cations_1e14_per_cm2": {"Ho": 3.63, "Lu": 3.63}, "method": "Learned potentials made this structure. NEP89 quenched the two films, and PET-MAD relaxed them, and then, with every mass set to 25 u, melted the middle of the stack at 5000 K, held it at 3200 K for 4.5 ps, cooled it to 1400 K in 9 ps and then to 100 K, and relaxed it. r²SCAN in our DFT code at 500 eV (PAW, Γ point, dipole correction) then relaxed it for up to 12 steps, towards 0.12 eV/Å. Atoms tagged 0 stayed where the potentials put them, and those tagged 2 moved as one body. The undoped stacks' and crystalline oxides' values were calculated beforehand in our DFT code, with the same PAW files. A threshold shift is the vacuum step of a blank, which is the same stack with a layer of HfO₂, less this stack's. The learned potential is poor for open 4f shells, so it melted Y in place of Ho, and only the DFT relaxation tells the two apart. There Ho is trivalent, with its 4f electrons held in the core, so their levels are left out of the gap.", "check_against_measurements": "This method missed its check: for six elements, differences between mean shifts were 0.32 V off, where 0.25 was allowed and predicting no change gives 0.44. That supports a large change's direction, and not its size. The other quantities are unchecked. No measured shift was compared for Ho. No measured shift was compared for Lu.", "limits": "There is no silicon channel, gate metal or fixed charge, and the layer was put at the interface by hand. The potentials have no explicit long-range electrostatics. PET-MAD's energies favour large dipoles more than r²SCAN's do, so it probably exaggerates differences between layers. The slab's free faces can set its gap. The melt's height is fixed by an assumed volume for each oxide, which the added thickness mostly repeats.", "note": "This is one small glass. Its step scatters from glass to glass by 0.6 to 1.2 V, depending on the layer, so only the mean of many is a prediction. A state's shares are as our DFT code divides it among the atoms, and another division would give other shares.", "caution": "Some of these results are doubtful; see the notes after them.", "zero_of_the_shifts": "The blank only adds HfO₂ to HfO₂, which should shift nothing, yet its vacuum step lies 0.26 ± 0.05 V from that of the stack with no layer, for an unknown cause. So the zero of these shifts is unsure by about that much, and those from the blank were mostly more negative than the measured ones. This layer's mean shift is negative from the blank and positive from the stack with no layer, so the calculation doesn't show which way it moves a threshold.", "threshold_shift_of_all_cells_V": {"mean": -0.219, "standard_error": 0.072, "cells": 128, "mean_from_the_stack_with_no_layer": 0.046}, "r2SCAN": {"vacuum_step_hafnia_less_silica_eV": -1.615, "slab_gap_eV": 3.482, "highest_filled_state_shares": {"Si": 0.04, "O": 0.94, "Hf": 0.0, "Lu": 0.0, "Ho": 0.01}, "lowest_empty_state_shares": {"Si": 0.0, "O": 0.4, "Hf": 0.6, "Lu": 0.0, "Ho": 0.0}, "threshold_shift_V": -0.251, "largest_force_left_eV_per_angstrom": 0.083, "dopants": {"Ho": {"effective_coordination_number": 4.62, "oxygen_bond_angstrom": 2.21, "share_of_its_oxygens_on_Si": 0.56, "share_of_its_oxygens_on_Hf": 0.61}, "Lu": {"effective_coordination_number": 5.44, "oxygen_bond_angstrom": 2.204, "share_of_its_oxygens_on_Si": 0.37, "share_of_its_oxygens_on_Hf": 0.79}}, "Si_O_Si_bridges": 35, "oxygens_on_one_Si": 25, "O_O_bonds": 0}, "structure_from_the_learned_potentials": {"cell_angstrom": [10.5, 10.5, 29.0], "elements": "Si O O O O Si O Si O O O O O O O O Si O O O O Si Si O Si Si Si Si O O O O O O O O O Si O O O Si Si O O O Si O Si Si Si Si O O Si O O O O O O O Si Si O O Si Si O Si O O O O O O O Hf O O O O O O Hf Hf Hf Hf Hf Hf Hf O O Hf Hf Hf Hf Hf Hf Hf Hf Hf Hf O O O O O Hf O O O Hf O O Hf O O O O O O O O O O O O O Hf O O Hf O O O O O Hf O O O O O O O O O O Lu Ho Ho Ho Ho O O Lu O Lu Lu O O O O", "tags": "00000110011001011111111110001000100000011011111001110100100101001111111022111212111212111222212111111221221221112122111222122212221122221112211211111111111111111111", "positions_angstrom": [[9.438, 1.567, 7.248], [3.667, 6.087, 7.407], [10.252, 8.343, 5.627], [7.912, 2.169, 7.4], [0.241, 3.894, 8.529], [8.606, 10.297, 11.452], [5.454, 1.001, 13.537], [0.986, 3.529, 7.155], [6.335, 0.138, 7.162], [6.462, 2.53, 11.337], [3.634, 9.786, 13.079], [3.45, 8.221, 8.93], [4.907, 9.695, 5.27], [1.111, 2.023, 10.816], [9.073, 8.654, 8.126], [2.392, 4.241, 11.459], [9.378, 2.14, 19.31], [7.599, 0.289, 10.244], [9.974, 4.836, 10.99], [3.68, 5.201, 14.754], [1.487, 6.445, 15.923], [9.009, 8.057, 13.174], [8.836, 5.187, 12.131], [10.381, 8.813, 13.474], [9.545, 4.66, 9.4], [6.342, 1.71, 7.517], [2.511, 9.424, 8.34], [1.383, 8.343, 5.83], [8.341, 0.763, 12.712], [2.467, 2.821, 7.278], [5.47, 8.047, 7.21], [5.261, 2.635, 6.701], [5.622, 9.658, 15.74], [9.355, 0.16, 6.467], [1.267, 4.969, 6.481], [10.402, 2.577, 6.392], [9.43, 6.233, 8.867], [3.481, 10.419, 5.682], [10.253, 1.352, 8.642], [1.823, 10.384, 9.416], [5.17, 6.347, 9.387], [2.72, 5.62, 6.16], [4.368, 0.573, 12.41], [8.074, 4.083, 9.28], [5.809, 1.89, 9.025], [7.884, 1.952, 18.548], [2.086, 2.74, 11.905], [7.583, 8.795, 5.882], [6.082, 9.27, 6.347], [6.272, 1.203, 10.418], [2.647, 6.498, 14.773], [10.036, 7.67, 9.041], [2.229, 6.995, 5.397], [10.089, 10.397, 10.814], [9.071, 9.065, 6.538], [2.196, 9.582, 5.112], [1.421, 2.63, 13.415], [1.453, 8.596, 7.436], [3.56, 4.339, 5.494], [0.748, 7.784, 9.99], [3.37, 10.364, 7.322], [9.255, 6.418, 13.161], [4.518, 7.212, 8.219], [3.714, 2.834, 6.181], [7.485, 5.726, 11.491], [8.063, 8.38, 14.479], [1.631, 2.112, 14.911], [5.044, 5.259, 13.743], [3.41, 1.816, 12.032], [0.571, 0.804, 9.93], [5.126, 0.219, 11.009], [3.457, 1.497, 5.251], [0.316, 9.887, 21.862], [3.82, 2.113, 22.07], [0.719, 9.288, 17.935], [9.402, 0.658, 19.993], [5.468, 3.24, 20.159], [7.318, 0.641, 23.45], [6.568, 4.474, 17.351], [7.314, 9.886, 21.863], [9.356, 4.435, 16.564], [5.872, 5.919, 19.65], [2.39, 3.588, 20.025], [5.566, 7.048, 23.881], [7.034, 4.282, 19.235], [3.818, 0.639, 23.449], [7.148, 0.27, 19.806], [3.803, 9.784, 15.05], [7.18, 7.519, 19.318], [2.067, 8.478, 22.346], [9.067, 3.231, 22.366], [9.065, 4.605, 23.835], [2.068, 1.791, 23.886], [2.2, 7.886, 17.239], [5.567, 8.478, 22.346], [0.225, 9.514, 19.835], [1.91, 3.941, 17.855], [7.05, 2.193, 13.317], [7.338, 8.942, 16.252], [3.746, 2.078, 19.695], [3.807, 9.371, 19.55], [7.316, 5.897, 23.46], [3.816, 5.898, 23.46], [5.638, 8.581, 20.259], [9.066, 7.046, 23.881], [5.565, 9.852, 23.813], [2.931, 1.165, 15.268], [2.065, 4.605, 23.835], [5.568, 3.229, 22.367], [3.689, 7.474, 18.576], [0.107, 2.303, 18.264], [2.38, 0.508, 19.637], [0.316, 5.897, 23.459], [6.627, 7.356, 17.411], [3.815, 4.637, 21.881], [0.318, 0.641, 23.449], [5.19, 0.575, 19.613], [7.378, 9.478, 18.463], [3.202, 2.3, 17.852], [0.316, 4.639, 21.88], [5.566, 4.606, 23.834], [7.317, 4.639, 21.88], [1.999, 8.504, 20.253], [0.317, 2.116, 22.07], [9.07, 9.85, 23.814], [2.066, 7.047, 23.879], [3.483, 9.712, 17.582], [3.817, 7.361, 22.064], [0.316, 7.36, 22.062], [9.067, 8.476, 22.346], [8.428, 5.889, 19.058], [8.98, 3.4, 20.21], [2.069, 3.23, 22.366], [9.068, 1.79, 23.888], [7.316, 7.36, 22.063], [7.319, 2.115, 22.072], [8.553, 3.924, 13.121], [1.091, 5.852, 18.407], [9.786, 6.036, 17.577], [5.57, 1.79, 23.888], [2.068, 9.852, 23.814], [3.584, 4.934, 17.873], [9.358, 7.705, 16.695], [3.812, 9.886, 21.861], [2.208, 6.895, 13.317], [9.092, 8.424, 20.181], [7.639, 2.572, 15.187], [4.656, 5.764, 12.27], [5.859, 3.876, 13.742], [9.111, 2.011, 16.435], [3.662, 5.7, 19.92], [2.716, 6.319, 11.373], [6.233, 4.658, 10.303], [7.737, 4.746, 15.042], [1.574, 3.319, 16.006], [8.624, 10.476, 16.305], [1.929, 0.631, 17.324], [6.012, 6.133, 14.783], [5.108, 6.0, 16.774], [10.272, 9.391, 15.407], [0.39, 1.148, 15.48], [3.657, 7.584, 15.642], [8.365, 8.71, 11.805], [1.878, 9.312, 15.747]]}, "structure_after_r2SCAN": {"cell_angstrom": [10.5, 10.5, 29.0], "elements": "Si O O O O Si O Si O O O O O O O O Si O O O O Si Si O Si Si Si Si O O O O O O O O O Si O O O Si Si O O O Si O Si Si Si Si O O Si O O O O O O O Si Si O O Si Si O Si O O O O O O O Hf O O O O O O Hf Hf Hf Hf Hf Hf Hf O O Hf Hf Hf Hf Hf Hf Hf Hf Hf Hf O O O O O Hf O O O Hf O O Hf O O O O O O O O O O O O O Hf O O Hf O O O O O Hf O O O O O O O O O O Lu Ho Ho Ho Ho O O Lu O Lu Lu O O O O", "tags": "00000110011001011111111110001000100000011011111001110100100101001111111022111212111212111222212111111221221221112122111222122212221122221112211211111111111111111111", "positions_angstrom": [[9.438, 1.567, 7.248], [3.667, 6.087, 7.407], [10.252, 8.343, 5.627], [7.912, 2.169, 7.4], [0.241, 3.894, 8.529], [8.744, 10.398, 11.456], [5.479, 1.182, 13.491], [0.986, 3.529, 7.155], [6.335, 0.138, 7.162], [6.61, 2.61, 11.351], [3.638, 10.13, 13.006], [3.45, 8.221, 8.93], [4.907, 9.695, 5.27], [1.284, 2.194, 10.682], [9.073, 8.654, 8.126], [2.614, 4.475, 11.054], [9.854, 2.617, 19.126], [7.786, 0.409, 10.218], [10.069, 4.849, 10.953], [3.922, 5.585, 14.638], [1.821, 7.051, 15.647], [9.178, 8.128, 13.101], [8.935, 5.267, 12.05], [10.59, 8.82, 13.354], [9.57, 4.665, 9.389], [6.342, 1.71, 7.517], [2.511, 9.424, 8.34], [1.383, 8.343, 5.83], [8.374, 0.802, 12.745], [2.467, 2.821, 7.278], [5.47, 8.047, 7.21], [5.261, 2.635, 6.701], [6.091, 10.158, 15.628], [9.355, 0.16, 6.467], [1.267, 4.969, 6.481], [10.402, 2.577, 6.392], [9.43, 6.233, 8.867], [3.481, 10.419, 5.682], [10.253, 1.352, 8.642], [1.872, 10.434, 9.404], [5.081, 6.382, 9.468], [2.72, 5.62, 6.16], [4.454, 0.795, 12.255], [8.099, 4.081, 9.303], [5.874, 1.938, 9.038], [8.376, 2.429, 18.346], [2.325, 3.015, 11.627], [7.583, 8.795, 5.882], [6.082, 9.27, 6.347], [6.448, 1.292, 10.407], [3.027, 6.979, 14.534], [10.018, 7.677, 9.051], [2.229, 6.995, 5.397], [10.255, 10.622, 10.953], [9.071, 9.065, 6.538], [2.196, 9.582, 5.112], [1.83, 3.067, 13.208], [1.453, 8.596, 7.436], [3.56, 4.339, 5.494], [0.74, 7.884, 9.957], [3.37, 10.364, 7.322], [9.34, 6.468, 13.126], [4.518, 7.212, 8.219], [3.714, 2.834, 6.181], [7.621, 5.846, 11.372], [8.192, 8.516, 14.332], [2.057, 2.636, 14.736], [5.267, 5.394, 13.658], [3.666, 2.092, 11.707], [0.67, 0.919, 9.914], [5.334, 0.269, 10.999], [3.457, 1.497, 5.251], [0.833, 10.439, 21.675], [4.337, 2.665, 21.883], [1.22, 9.765, 17.783], [9.861, 1.158, 19.852], [5.955, 3.806, 19.959], [7.836, 1.192, 23.264], [6.982, 4.961, 17.145], [7.832, 10.438, 21.676], [9.713, 4.828, 16.285], [6.433, 6.43, 19.485], [2.914, 4.126, 19.837], [6.084, 7.599, 23.694], [7.555, 4.779, 18.993], [4.335, 1.191, 23.262], [7.634, 0.705, 19.61], [4.278, 10.371, 14.901], [7.741, 8.001, 19.1], [2.584, 9.03, 22.159], [9.584, 3.783, 22.179], [9.582, 5.157, 23.648], [2.585, 2.342, 23.699], [2.664, 8.381, 17.038], [6.084, 9.029, 22.159], [0.73, 10.034, 19.656], [2.411, 4.44, 17.68], [7.195, 2.327, 13.356], [7.797, 9.387, 16.055], [4.253, 2.586, 19.497], [4.311, 9.883, 19.335], [7.833, 6.449, 23.274], [4.333, 6.45, 23.273], [6.202, 9.15, 20.047], [9.583, 7.598, 23.694], [6.082, 10.404, 23.626], [3.364, 1.729, 15.149], [2.582, 5.157, 23.648], [6.085, 3.781, 22.18], [4.152, 7.967, 18.418], [0.6, 2.721, 18.085], [2.897, 1.026, 19.464], [0.834, 6.448, 23.272], [7.074, 7.835, 17.232], [4.332, 5.189, 21.694], [0.835, 1.192, 23.262], [5.694, 1.101, 19.378], [7.938, 9.958, 18.243], [3.673, 2.8, 17.67], [0.833, 5.19, 21.693], [6.084, 5.157, 23.648], [7.834, 5.191, 21.693], [2.502, 9.047, 20.085], [0.834, 2.668, 21.884], [9.587, 10.402, 23.627], [2.583, 7.598, 23.692], [3.948, 10.21, 17.382], [4.334, 7.913, 21.877], [0.833, 7.912, 21.876], [9.584, 9.028, 22.159], [8.952, 6.372, 18.726], [9.474, 3.903, 20.002], [2.586, 3.781, 22.179], [9.585, 2.341, 23.701], [7.834, 7.912, 21.876], [7.836, 2.667, 21.885], [8.613, 3.997, 13.015], [1.527, 6.323, 18.096], [10.274, 6.48, 17.174], [6.087, 2.342, 23.701], [2.585, 10.404, 23.628], [4.068, 5.457, 17.675], [9.827, 8.216, 16.462], [4.329, 10.438, 21.674], [2.715, 7.266, 13.022], [9.594, 8.94, 20.01], [7.896, 2.791, 15.165], [4.935, 5.694, 12.118], [5.984, 3.97, 13.823], [9.554, 2.397, 16.254], [4.282, 6.166, 19.712], [3.17, 6.502, 11.109], [6.297, 4.698, 10.341], [7.961, 4.954, 14.937], [1.979, 3.848, 15.828], [9.139, 10.862, 15.999], [2.357, 1.141, 17.144], [6.302, 6.343, 14.542], [5.528, 6.548, 16.554], [10.783, 9.798, 15.109], [0.844, 1.632, 15.272], [4.074, 8.027, 15.426], [8.555, 8.788, 11.718], [2.342, 9.848, 15.583]]}, "notes_on_the_results": {"known_limit": "Where our DFT code holds a lanthanide's 4f shell in the core, it uses pslibrary's PAW files with an added f projector. That projector was set by agreement with VASP, so a repeat in VASP isn't wholly independent. "}, "run_times": ["melt and quench of 2 cells with the learned potential PET-MAD, 64 runs (164 atoms): 3,390 to 8,119 s each on 4 vCPUs (AMD EPYC).", "r²SCAN relaxation in our DFT code, 128 runs (164 atoms): 139 to 1,400 s each on 16 vCPUs (AMD EPYC, Intel Xeon).", "HSE06 single point in our DFT code, 4 runs (164 atoms): 642 to 1,086 s each on 16 vCPUs (AMD EPYC, Intel Xeon)."]}